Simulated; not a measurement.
{"formula": "AlPO4", "space_group": "P2_1", "property": "band gap under pressure", "method": {"name": "r²SCAN, from cells of slightly less and more volume with the shape and atoms relaxed, at 0 K", "program": "dft", "known_error": "In our tests of r²SCAN on nine mostly stiff crystals without moments, the gap's dE/d ln V was on average 1.0 eV from the measured one and its dE/dP 7 meV per GPa, though a soft crystal's error per GPa can be many times that."}, "notes": ["The remaining notes are on the crystal's structure and ground state.", "A real form can lie above another if it is made at high pressure or temperature. DFT can also misrank two forms, as r²SCAN puts rutile above anatase, and hcp Co above bcc.", "The gap in r²SCAN is typically 20 to 30% too narrow, by our tests."], "caution": "The crystal's structure or ground state is in some doubt; see the notes after the results.", "structure": {"cell": {"a": 4.982, "b": 8.299, "c": 5.09, "beta": 119.03}, "sites": [["Al", "2a", 0.0743, 0, 0.3319], ["P", "2a", 0.2536, 0.6258, 0.3234], ["O", "2a", 0.0687, 0.5162, 0.418], ["O", "2a", 0.1501, 0.7994, 0.308], ["O", "2a", 0.203, 0.5718, 1.0158], ["O", "2a", 0.4049, 0.1149, 0.4502]], "relaxed_in": "r²SCAN", "starting_structure": "a calculated one from the Materials Project"}, "values": {"gap_slope_with_pressure_meV_per_GPa": 129, "gap_slope_with_log_volume_eV": -2.01, "least_direct_gap_slope_with_log_volume_eV": -1.69, "hydrostatic_bulk_modulus_GPa": 15.7}, "measured": ["Measured on AlPO4 (berlinite, P3121): bulk modulus 36 GPa (single crystal, isothermal, pressure derivative assumed 4, static compression).", "Measured on AlPO4 (berlinite, P3121): bulk modulus 29.3 GPa (298 K, adiabatic, constant electric field)."], "ground_state": {"method": "r²SCAN", "program": "dft", "energy_above_hull_meV_per_atom": 10, "band_gap_eV": 6.29, "magnetic_order": "none"}, "notes_on_the_results": {"notes": ["With 2% less and more volume (steps of 0.02 in ln V), and the shape and atoms relaxed, the pressure changes by +0.33 and −0.30 GPa, which is a bulk modulus of 15.7 GPa. Each 1% of volume changes a by 0.46%, b by 0.40% and c by 0.24%, and the angles too.", "The r²SCAN gap changes by +38 meV when squeezed and by −42 meV when stretched, so dE/d ln V is −2.01 eV and dE/dP is 128.6 meV per GPa.", "The least direct gap changes by +33 meV when squeezed and by −35 meV when stretched, so its dE/d ln V is −1.69 eV and its dE/dP is 108.1 meV per GPa.", "The remaining notes are on the crystal's structure and ground state.", "The crystal lies 10 meV per atom above another structure of this formula, a measured one (COD 9010367) in space group P3_121."]}, "run_times": {"this_property": ["r²SCAN relaxation in a fixed cell, 9 runs (12 atoms, 216 k-points): from 13 s (2 steps) to 25 s (6 steps) on 16 vCPUs (AMD EPYC), summing to 2.8 min.", "r²SCAN single point with band energies, 3 runs (12 atoms, 48 k-points, bands at 65 k-points): 17 to 18 s each on 4 vCPUs (AMD EPYC), summing to 52 s.", "Together these used 48 vCPU-minutes."]}}